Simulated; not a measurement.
{"material": "amorphous Ga₉₁Mg₉ oxide", "nominal_atomic_percent": {"Ga": 37.07, "Mg": 3.67, "O": 59.27}, "how_its_cells_were_made": "The learned potential PET-MAD-S 1.6 cooled 6 melts of about 102 atoms (starting temperature 2700 to 3100 K) at 60 to 69 K/ps, with its pressure corrected to DFT's, to 45% of their starting temperature, and then to 300 K in a few ps. VASP, in r²SCAN+rVV10 without spin, then relaxed each glass's atoms and volume at 0 K. Springs kept the hot anions from pairing. So fast a quench leaves more disorder than a real glass has, and the composition may really crystallise or unmix.", "cell": "Number 4 of 6. One cell's values scatter about the glass's.", "atoms_in_the_cell": {"Ga": 36, "Mg": 4, "O": 58}, "structure": {"method": "A learned potential's quench, last relaxed in r²SCAN+rVV10 by our DFT code.", "cubic_cell_side_angstrom": 10.481, "positions_angstrom": {"Ga": [[7.25, 5.69, 2.89], [2.18, 3.67, 2.53], [9.3, 1.47, 9.86], [7.21, 9.36, 5.0], [6.73, 1.81, 9.04], [2.96, 8.79, 4.1], [4.67, 10.4, 10.13], [8.88, 6.22, 8.53], [4.04, 6.13, 6.1], [9.77, 5.56, 4.87], [4.92, 3.47, 3.84], [0.97, 5.91, 7.38], [8.38, 7.61, 1.15], [7.8, 1.52, 3.78], [5.82, 7.31, 10.2], [10.34, 8.96, 4.95], [0.5, 1.29, 3.89], [3.83, 0.95, 2.98], [8.74, 0.82, 6.85], [1.08, 1.34, 7.24], [5.58, 8.63, 7.16], [9.71, 3.59, 2.01], [2.16, 3.73, 5.6], [7.75, 9.25, 9.29], [7.23, 6.21, 5.99], [3.5, 2.54, 8.53], [2.21, 8.78, 7.15], [6.3, 1.97, 1.25], [3.18, 5.6, 9.32], [0.79, 6.67, 2.72], [3.09, 8.0, 0.81], [4.06, 6.24, 3.0], [0.76, 9.72, 1.86], [7.67, 4.4, 0.08], [1.52, 0.42, 9.84], [5.69, 1.51, 6.14]], "Mg": [[5.86, 4.55, 8.32], [5.99, 9.12, 2.31], [0.69, 3.74, 9.87], [0.54, 7.63, 9.88]], "O": [[0.65, 4.8, 5.96], [10.39, 1.24, 5.89], [2.5, 2.47, 6.93], [2.72, 3.84, 9.51], [7.03, 8.83, 0.52], [7.63, 1.15, 0.25], [3.67, 7.14, 4.58], [6.64, 7.94, 8.48], [9.43, 2.15, 3.21], [3.7, 4.51, 5.02], [8.93, 6.39, 6.69], [6.13, 3.19, 10.27], [7.22, 10.27, 3.45], [1.8, 10.32, 8.01], [4.56, 1.88, 4.78], [8.26, 2.16, 8.14], [3.88, 8.02, 7.06], [9.27, 3.32, 0.06], [1.72, 9.28, 5.41], [0.1, 5.43, 8.94], [2.02, 8.21, 2.57], [2.2, 6.65, 10.41], [2.42, 5.52, 2.59], [9.02, 10.34, 8.57], [0.93, 7.69, 7.8], [2.81, 5.55, 7.43], [6.43, 7.82, 5.59], [7.67, 4.92, 8.78], [5.07, 0.53, 1.38], [4.35, 8.62, 10.01], [3.31, 1.12, 9.72], [0.95, 3.33, 1.3], [1.53, 2.85, 4.12], [10.24, 7.7, 1.45], [7.95, 5.23, 4.61], [1.98, 0.55, 2.8], [3.82, 2.81, 2.45], [7.51, 1.7, 5.61], [6.03, 0.1, 8.92], [5.27, 2.55, 7.76], [0.09, 7.21, 4.45], [7.15, 6.22, 0.58], [10.29, 5.09, 3.09], [8.84, 9.54, 5.87], [0.56, 1.92, 8.93], [4.94, 5.83, 9.48], [5.68, 5.49, 6.65], [7.54, 7.51, 2.87], [7.99, 4.31, 1.93], [6.44, 2.49, 2.99], [9.04, 7.71, 9.63], [4.65, 7.47, 1.75], [6.0, 10.19, 6.29], [0.03, 0.48, 0.54], [4.38, 9.76, 3.58], [1.78, 9.25, 0.24], [5.5, 5.13, 3.21], [10.26, 10.03, 3.45]]}}, "density": {"method": "The volume that VASP's r²SCAN+rVV10 gave after the learned potential's quench.", "known_error": "It was 4% from the measured density (root mean square) in 45 oxide glasses and dense films.", "g_per_cm3": 5.1}, "thermal_conductivity": {"method": "Calculated by the harmonic theory of Allen and Feldman, in r²SCAN+rVV10 without spin, by our plane-wave PAW DFT code. That relaxed the cell's atoms again at its volume, to 0.003 eV/Å, and found its force constants by perturbation theory, at 500 eV and Γ. They were interpolated to 4×4×4 wavevectors, with the long-ranged forces of the Born charges. A mode's diffusivity sums its couplings to the others by the heat flux, and we gave that sum's delta function a Gaussian's standard deviation of 1.2 meV, which is four spacings of the lower half of the modes. The modes have Bose–Einstein statistics, and the structure is frozen at every temperature. Anharmonicity, the long free paths of sound waves, any electrons' heat and a film's interfaces are left out.", "known_error": "It usually reads low, and it failed its check on films. For about 55 bulk oxide glasses at room temperature, it gave a median 0.8 of the measured value, and 0.65 to 1.1 for eight in ten. About a quarter of those were measured as diffusivities, which we multiplied by our own heat capacities. For 19 oxide and nitride films the median was 0.8 too, but that range was 0.5 to 1.6, and it predicted the changes between one laboratory's films no better than assuming none. In–Zn and In–Ga–Zn oxides read 0.45 to 0.75, and no oxide of Hf or Zr could be checked. Other temperatures are nearly unchecked, and the cold values can be much lower still, as Si₃N₄'s was at 100 K.", "at_300_k_w_per_m_k": 0.898, "along_x_y_and_z_at_300_k_w_per_m_k": [0.94, 0.883, 0.871], "by_temperature_w_per_m_k": {"100 K": 0.473, "150 K": 0.646, "200 K": 0.762, "250 K": 0.842, "300 K": 0.898, "400 K": 0.967, "500 K": 1.01, "600 K": 1.03}}, "dielectric_response": {"method": "Perturbation theory in r²SCAN+rVV10 by our DFT code, on a shifted 2×2×2 mesh, with the ions' part from the harmonic modes at Γ. One soft mode can dominate that part in a cell.", "known_error": "These weren't themselves checked against measurements. In 356 oxide cells both constants were a median 2% above those of a method in VASP, whose static constant erred by about 25% against measured oxides. That one was 1.6 to 1.8 times too high for five of nine films with much La or Zr, and only 0.4 to 0.6 of the four highest measured constants, those of Nb₂O₅, SrTa₂O₆, LaLuO₃ and a bismuth borate.", "electronic_dielectric_constant": 3.52, "static_dielectric_constant": 10.8, "mean_born_charges_e": {"Ga": 2.91, "Mg": 2.14, "O": -1.95}}, "run_times": ["r²SCAN+rVV10 relaxation, perturbation theory with a field and Allen–Feldman sums in our DFT code (98 atoms): 516 s on 16 vCPUs (AMD EPYC)."]}